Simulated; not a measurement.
{"formula": "Mg2SbH", "space_group": "P2_1/m", "property": "effective masses", "method": {"name": "r²SCAN without spin–orbit coupling or phonons, as the bare bands' conductivity masses, averaged over each edge's carriers at 300 K", "program": "Our DFT code and BoltzTraP2 26.3.1", "known_error": "In our tests against HSE06 with spin–orbit coupling, r²SCAN's mean masses were 8% off for the electrons of 12 semiconductors and 13% off for the holes of nine, which were mostly too light."}, "notes": ["A carrier's mass is the harmonic mean over directions.", "The distance to the next band is the least at one k-point, among the states within 0.1 eV of the edge.", "Spin–orbit coupling on its heavy atoms can change the masses markedly.", "Coordinates of k are in the reciprocal axes of the conventional cell.", "The remaining notes are on the crystal's structure and ground state.", "The gap in r²SCAN is typically 20 to 30% too narrow, by our tests."], "structure": {"cell": {"a": 5.836, "b": 4.498, "c": 7.267, "beta": 109.02}, "sites": [["Mg", "2e", 0.1437, 0.25, 0.1723], ["Mg", "2e", 0.7441, 0.25, 0.422], ["Sb", "2e", 0.1418, 0.25, 0.7831], ["H", "2e", 0.4202, 0.25, 0.3821]], "relaxed_in": "r²SCAN", "starting_structure": "a calculated one from the Alexandria database"}, "values": {"electron_mass_mₑ": 0.35, "electron_masses_by_direction_mₑ": {"at 9° from a": 0.75, "across that direction": 0.28}, "electron_density_of_states_mass_mₑ": 1.2, "effective_density_of_conduction_states_at_300_K_per_cm3": 3.4e+19, "conduction_bottom_at": "near k = (0.18, 0.47, −0.57)", "distance_to_the_next_conduction_band_eV": 0.0, "hole_mass_mₑ": 0.37, "hole_masses_by_direction_mₑ": {"along b": 0.15, "at 5° from c": 0.7, "at 5° from the normal to the bc plane": 11}, "hole_density_of_states_mass_mₑ": 0.97, "effective_density_of_valence_states_at_300_K_per_cm3": 2.4e+19, "valence_top_at": "Γ", "distance_to_the_next_valence_band_eV": 0.25}, "ground_state": {"method": "r²SCAN", "program": "our DFT code", "energy_above_hull_meV_per_atom": 58, "magnetic_order": "none"}, "repeats": [{"of": "a calculation of effective masses", "report": ["Carrier masses, on the structure that our DFT code relaxed, by BoltzTraP2 on VASP's bands in r²SCAN without spin–orbit coupling, whose gap is 2.07 eV. They are averaged over the carriers in all of a band edge's valleys at 300 K, with one relaxation time. Below, k is in the reciprocal axes of the conventional cell.", "Electrons, whose edge lies at a point near k = (0.18, 0.46, −0.57): 0.27 mₑ along b, 0.28 at 9° from the normal to the ab plane and 0.73 at 9° from a, with a harmonic mean of 0.35. Their density-of-states mass, with all bands and valleys, is 1.21 mₑ. At the edge's own wavevector, the next band lies 0.12 eV higher. Among the states within 0.1 eV of the edge, that vertical distance falls to zero.", "Holes, whose edge lies at Γ: 0.15 mₑ along b, 0.69 at 5° from c and 10.7 at 5° from the normal to the bc plane, with a harmonic mean of 0.37. Their density-of-states mass, with all bands and valleys, is 0.97 mₑ. At the edge's own wavevector, the next band lies 0.43 eV lower. Among the states within 0.1 eV of the edge, that vertical distance falls to about 0.26 eV.", "Each run chooses its own uniform k-mesh, which here has 294 points, so part of any difference from another run may be the mesh's."], "run_times": {"this_calculation": ["BoltzTraP2, band interpolation and Boltzmann transport (8 atoms, 6 bands, 571 irreducible k-points): 5 s on 4 vCPUs (Intel Xeon)."]}}], "notes_on_the_results": {"notes": ["The remaining notes are on the crystal's structure and ground state.", "The crystal's relaxation began in space group P2_1 with 8 atoms in the primitive cell, and ended within 0.03 Å of the higher symmetry of space group P2_1/m."]}, "run_times": {"this_property": ["Our DFT code, r²SCAN single point with band energies, 2 runs (8 atoms, 54 k-points): 9 s (bands at 1 k-point) and 29 s (bands at 88 k-points) on 4 vCPUs (Intel Xeon).", "Our DFT code, r²SCAN single point with band energies, 4 runs (8 atoms, 54 k-points): from 4 s (bands at 283 k-points) to 9 s (bands at 320 k-points) on 16 vCPUs, summing to 25 s.", "BoltzTraP2, band interpolation and Boltzmann transport (8 atoms, 6 bands, 587 irreducible k-points): 5 s on 4 vCPUs (Intel Xeon).", "Together these used 9.5 vCPU-minutes."]}}